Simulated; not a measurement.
{"material": "amorphous Hf₃₉Zr₃₆La₂₅ oxide", "nominal_atomic_percent": {"Hf": 13.57, "La": 8.7, "O": 65.22, "Zr": 12.52}, "how_its_cells_were_made": "The learned potential PET-MAD-S 1.6 cooled 6 melts of about 101 atoms (starting temperature 4400 to 4500 K) at 96 to 99 K/ps, with its pressure corrected to DFT's, to 45% of their starting temperature, and then to 300 K in a few ps. VASP, in r²SCAN+rVV10 without spin, then relaxed each glass's atoms and volume at 0 K. Springs kept the hot anions from pairing. So fast a quench leaves more disorder than a real glass has, and the composition may really crystallise or unmix.", "cell": "Number 6 of 6. One cell's values scatter about the glass's.", "atoms_in_the_cell": {"Hf": 14, "La": 8, "O": 66, "Zr": 13}, "structure": {"method": "A learned potential's quench, last relaxed in r²SCAN+rVV10 by our DFT code.", "cubic_cell_side_angstrom": 11.186, "positions_angstrom": {"Hf": [[5.2, 8.3, 0.76], [0.63, 3.45, 4.4], [2.09, 4.39, 10.43], [2.63, 3.28, 7.44], [8.8, 4.41, 3.4], [2.04, 8.85, 2.15], [2.0, 8.45, 10.04], [8.55, 0.49, 2.12], [7.42, 9.91, 4.64], [2.87, 2.45, 2.0], [5.99, 1.04, 0.23], [2.77, 9.07, 6.88], [4.79, 7.76, 3.98], [3.03, 1.19, 10.01]], "La": [[5.78, 1.02, 7.01], [4.6, 6.13, 9.02], [0.07, 5.99, 8.31], [5.4, 3.63, 4.35], [7.99, 3.93, 9.53], [7.63, 6.47, 5.98], [10.72, 7.99, 5.21], [10.78, 2.67, 0.9]], "O": [[9.03, 5.74, 1.55], [6.53, 5.59, 10.51], [0.45, 1.53, 5.58], [1.28, 10.24, 5.86], [3.48, 3.25, 9.35], [9.21, 6.11, 9.87], [3.92, 1.7, 3.66], [6.39, 0.71, 2.28], [6.92, 4.58, 2.59], [0.04, 7.83, 10.2], [1.11, 3.96, 8.67], [1.77, 2.1, 0.07], [1.4, 4.32, 6.08], [4.24, 2.61, 6.4], [9.14, 6.47, 3.99], [3.87, 5.25, 0.07], [8.61, 8.9, 5.78], [6.41, 3.01, 0.05], [6.92, 6.61, 8.15], [8.83, 2.44, 2.48], [2.73, 7.32, 3.54], [10.67, 11.09, 9.51], [9.81, 6.47, 6.68], [4.77, 5.82, 4.7], [4.18, 10.47, 7.33], [2.11, 6.32, 9.64], [1.13, 1.95, 3.04], [7.51, 0.7, 5.23], [5.64, 8.11, 9.94], [10.27, 0.16, 1.2], [2.0, 1.31, 8.19], [10.83, 4.29, 2.89], [1.21, 9.42, 8.27], [1.19, 6.82, 1.55], [4.31, 3.87, 2.21], [3.24, 7.98, 0.42], [9.87, 3.39, 5.05], [8.19, 9.76, 2.84], [3.57, 5.14, 7.18], [7.89, 0.41, 0.07], [4.31, 9.13, 2.45], [4.02, 1.18, 0.94], [7.62, 2.05, 8.13], [9.73, 0.52, 7.25], [2.35, 4.67, 3.83], [9.9, 0.3, 3.99], [9.85, 8.25, 1.31], [1.18, 9.57, 0.48], [6.82, 10.62, 8.54], [4.93, 6.61, 2.1], [2.48, 10.77, 2.9], [6.81, 7.9, 3.98], [1.9, 4.13, 1.32], [5.01, 0.96, 9.57], [3.04, 10.4, 9.99], [8.75, 9.18, 9.94], [9.33, 2.29, 10.16], [0.05, 4.69, 10.86], [5.38, 10.14, 4.59], [3.98, 7.91, 5.8], [7.14, 7.69, 0.81], [3.55, 8.27, 8.58], [1.49, 7.28, 6.39], [5.44, 10.2, 0.18], [7.5, 4.3, 5.09], [0.48, 9.27, 3.39]], "Zr": [[0.5, 0.06, 7.7], [2.79, 5.93, 5.5], [10.65, 6.4, 0.52], [8.62, 0.55, 9.17], [0.81, 0.04, 4.04], [2.91, 5.74, 2.08], [7.71, 7.44, 9.87], [4.98, 9.94, 9.21], [9.4, 1.51, 5.53], [10.38, 9.71, 11.08], [4.6, 11.16, 2.99], [8.34, 7.55, 2.4], [5.77, 4.73, 0.98]]}}, "density": {"method": "The volume that VASP's r²SCAN+rVV10 gave after the learned potential's quench.", "known_error": "It was 4% from the measured density (root mean square) in 45 oxide glasses and dense films.", "g_per_cm3": 6.94}, "thermal_conductivity": {"method": "Calculated by the harmonic theory of Allen and Feldman, in r²SCAN+rVV10 without spin, by our plane-wave PAW DFT code. That relaxed the cell's atoms again at its volume, to 0.003 eV/Å, and found its force constants by perturbation theory, at 500 eV and Γ. They were interpolated to 4×4×4 wavevectors, with the long-ranged forces of the Born charges. A mode's diffusivity sums its couplings to the others by the heat flux, and we gave that sum's delta function a Gaussian's standard deviation of 1 meV, which is four spacings of the lower half of the modes. The modes have Bose–Einstein statistics, and the structure is frozen at every temperature. Anharmonicity, the long free paths of sound waves, any electrons' heat and a film's interfaces are left out.", "known_error": "It usually reads low, and it failed its check on films. For about 55 bulk oxide glasses at room temperature, it gave a median 0.8 of the measured value, and 0.65 to 1.1 for eight in ten. About a quarter of those were measured as diffusivities, which we multiplied by our own heat capacities. For 19 oxide and nitride films the median was 0.8 too, but that range was 0.5 to 1.6, and it predicted the changes between one laboratory's films no better than assuming none. In–Zn and In–Ga–Zn oxides read 0.45 to 0.75, and no oxide of Hf or Zr could be checked. Other temperatures are nearly unchecked, and the cold values can be much lower still, as Si₃N₄'s was at 100 K.", "at_300_k_w_per_m_k": 0.805, "along_x_y_and_z_at_300_k_w_per_m_k": [0.87, 0.808, 0.737], "by_temperature_w_per_m_k": {"100 K": 0.405, "150 K": 0.56, "200 K": 0.672, "250 K": 0.751, "300 K": 0.805, "400 K": 0.871, "500 K": 0.907, "600 K": 0.928}}, "dielectric_response": {"method": "Perturbation theory in r²SCAN+rVV10 by our DFT code, on a shifted 2×2×2 mesh, with the ions' part from the harmonic modes at Γ. One soft mode can dominate that part in a cell.", "known_error": "These weren't themselves checked against measurements. In 356 oxide cells both constants were a median 2% above those of a method in VASP, whose static constant erred by about 25% against measured oxides. That one was 1.6 to 1.8 times too high for five of nine films with much La or Zr, and only 0.4 to 0.6 of the four highest measured constants, those of Nb₂O₅, SrTa₂O₆, LaLuO₃ and a bismuth borate.", "electronic_dielectric_constant": 4.3, "static_dielectric_constant": 20.1, "mean_born_charges_e": {"Hf": 4.91, "La": 4.24, "O": -2.54, "Zr": 5.0}}, "run_times": ["r²SCAN+rVV10 relaxation, perturbation theory with a field and Allen–Feldman sums in our DFT code (101 atoms): 799 s on 16 vCPUs (AMD EPYC)."]}